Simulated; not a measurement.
{"formula": "Zr3TaC4", "space_group": "Pm-3m", "property": "surface energy and work function", "of": {"face": "(1 1 0)", "termination": "half a plane of Zr2C2, with ZrTaC2 at 1.64 Å beneath it as cut"}, "method": {"name": "r²SCAN on a slab", "program": "dft", "known_error": "In our r²SCAN tests, work functions were 0.2 eV too low on average and up to 0.7 (37 faces of 16 crystals), and five elements' mean surface energies within 21% of measurement; compounds' are untested."}, "notes": ["The surface stress is rough: in our test on one face of a metal, it went from 0.8 to 1.9 N/m with the mesh and the thickness.", "The cut leaves half of one plane on each side, and a face that ends in a whole plane can have very different values.", "The cut breaks 26.3 Zr–Zr (3.28 Å), 19.7 Zr–C (2.32 Å), 19.7 Zr–Ta (3.28 Å) and 6.6 Ta–C (2.32 Å) bonds per nm², for the two new faces together.", "The slab is bare and stoichiometric. A learned potential (PET-OMat) chose its cut and starting positions, from which r²SCAN relaxed it. A reconstruction may have been missed, and no other thickness was tried.", "The values leave out spin–orbit coupling."], "caution": "The crystal's structure or ground state is in some doubt; see the notes after the results.", "values": {"surface_energy_J_per_m2": 2.4, "work_function_eV": 3.01, "tensile_surface_stress_averaged_over_directions_N_per_m": 0.9, "outer_atoms_move_out_from_slab_middle_A": {"Zr": -0.18, "C": -0.23}}, "structure": {"cell": {"a": 4.64}, "sites": [["Zr", "3c", 0, 0.5, 0.5], ["Ta", "1a", 0, 0, 0], ["C", "1b", 0.5, 0.5, 0.5], ["C", "3d", 0.5, 0, 0]], "relaxed_in": "r²SCAN", "starting_structure": "a calculated one, made by putting other elements into a structure from the Materials Project or the Crystallography Open Database and relaxing it with the learned potential PET-OMat", "slab": {"atoms": 32, "thickness_A": 13.1, "surface_cell": {"a": 4.64, "b": 6.56, "gamma": 90.0}}}, "ground_state": {"method": "r²SCAN", "program": "dft", "energy_above_hull_meV_per_atom": 26, "magnetic_order": "none"}, "notes_on_the_results": {"notes": ["The remaining notes are on the crystal's structure and ground state.", "Another structure of this formula, one from Alexandria in space group Cmmm, lies 25 meV per atom below the crystal."]}, "run_times": {"this_property": ["The learned potential PET-OMat, first guess at the structure, which DFT may not use (8 atoms): 13 s on 4 vCPUs (AMD EPYC).", "The learned potential PET-OMat, screening and relaxations of candidate slabs, 3 runs (at most 112 atoms): from 24 s (1 face) to 73 s (7 faces) on 16 vCPUs, summing to 2.0 min.", "r²SCAN relaxation in a fixed cell (24 atoms, 64 k-points, cell with vacuum, 5 steps): 10 s on 16 vCPUs (AMD EPYC).", "r²SCAN single point (24 atoms, 144 k-points, cell with vacuum): 15 s on 16 vCPUs (AMD EPYC).", "r²SCAN single point (8 atoms, 2,016 k-points): 25 s on 4 vCPUs (Intel Xeon Platinum 8488C).", "r²SCAN relaxation in a fixed cell, 2 runs (cell with vacuum): 29 s (40 atoms, 32 k-points, 5 steps) and 45 s (32 atoms, 48 k-points, 7 steps) on 16 vCPUs (AMD EPYC).", "r²SCAN single point, 3 runs: from 28 s (8 atoms, 2,160 k-points) to 2.5 min (32 atoms, 108 k-points, cell with vacuum) on 4 vCPUs, summing to 3.9 min.", "r²SCAN single point (40 atoms, 72 k-points, cell with vacuum): 79 s on 16 vCPUs (Intel Xeon).", "Together these used 98 vCPU-minutes.", "These runs were for 3 cuts of its faces together."]}}